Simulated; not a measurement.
{"formula": "LaRhIn2", "space_group": "Cmcm", "property": "optical response and colour of a metal", "method": {"name": "r²SCAN", "program": "dft", "known_error": "In our tests on 21 metals, its reflectance near 633 nm missed the measured one by 4 percentage points in the median, but by 19 to 28 in copper, TiN and AuAl₂, and in an earlier test by 38 in VN."}, "notes": ["The spectrum is that of independent particles, without local fields or spin–orbit coupling. The free electrons' damping isn't calculated, but taken as 0.1 eV. The transitions between bands are smeared by 0.1 eV, and their lifetimes, which would smooth peaks and dips, are left out.", "A reflectance is a flat surface's at normal incidence, and the colour is that of its mirror reflection in daylight. They and ε are means over polarisations. The film is free-standing and has that mean ε, and the sunlight is AM1.5G. The sphere is far smaller than the wavelength, and a value for a range is a mean over photon energy.", "r²SCAN misplaces the f levels of La, so the transitions from or to them are unreliable.", "The lowest plasmon is taken as the first energy at which ε₁ rises through zero with an ε₂ under 2, or under 5 if that zero is sharp. The strongest peak of energy loss can lie far higher. Over 8 eV ε₁ often grazes zero, so the plasmon can be many eV wide, and another zero could have counted. Its energy hasn't been tested against measurement."], "structure": {"cell": {"a": 4.582, "b": 10.181, "c": 7.968}, "sites": [["La", "4c", 0, 0.0605, 0.25], ["Rh", "4c", 0, 0.7997, 0.25], ["In", "8f", 0, 0.3494, 0.0496]], "relaxed_in": "r²SCAN", "starting_structure": "a measured one from the Crystallography Open Database"}, "values": {"unscreened_plasma_energy_of_free_electrons_eV": 3.76, "least_unscreened_plasma_energy_over_polarisations_eV": 3.66, "polarisation_of_plasmon_and_onset": "none, as they are those of the mean ε", "lowest_plasmon_eV": 12.55, "interband_onset_eV": null, "reflectance_percent": {"450 nm": 51, "550 nm": 51, "633 nm": 51, "650 nm": 51}, "permittivity_at_633_nm": {"ε1": 7.3, "ε2": 22}, "interband_ε2": {"0.5 eV": 42, "0.75 eV": 32, "1 eV": 19, "1.25 eV": 17, "1.5 eV": 17, "2 eV": 22, "3 eV": 15, "5 eV": 8.5}, "colour_CIELAB": {"L*": 77, "a*": 0, "b*": 0, "C*": 0}, "sunlight_absorbed_by_an_opaque_piece_percent": 47, "daylight_through_a_10_nm_film_percent": 21, "width_of_hyperbolic_range_eV": 0.0, "absorption_of_a_small_sphere_in_water_um2_per_um3": {"400 to 700 nm": 14, "700 to 1350 nm": 6.4}, "mean_interband_ε2_from_800_to_2500_nm": 24}, "ground_state": {"method": "r²SCAN", "program": "dft", "energy_above_hull_meV_per_atom": 0, "magnetic_order": "none"}, "notes_on_the_results": {"notes": ["The free electrons' plasma energy is 3.76 eV (3.7 along a, 3.7 along b and 3.9 along c). The mean ε₁ first rises through zero at 1.11 eV, but with an ε₂ of 18 that is too damped to count as a plasmon. The lowest zero that is sharp, or has little loss, is the plasmon at 12.55 eV.", "Up to 8 eV, the mean ε₂ of the transitions between bands has a local peak of 22 at 2.0 eV. It is already over 1 at 0.3 eV, the lowest energy that is looked at, so no onset is given. A clear window, in which it stays under 1 just above the plasmon, is looked for only where the plasmon lies under 5 eV.", "At 633 nm, by axis, ε is 0.12 + 20i along a, 15 + 30i along b and 6.7 + 16i along c. Depending on the polarisation, it reflects 53% along a, 56% along b and 45% along c, a contrast of 11 points.", "The absorption of a small sphere of it in water has no strong, clear peak between 0.5 and 5 eV, but rises to 62 μm² per μm³ by 5 eV. The sphere's plasmon needs ε₁ near −3.5 and a small ε₂.", "From 1.97 eV to 4.48 eV, ε₁ is negative for one polarisation and positive for another, and that is the widest of several such stretches. But to count as hyperbolic it has to be larger in size than ε₂ in both, and no such range is 0.05 eV wide. Within that stretch it comes nearest at 2.83 eV, where ε is −1.2 + 12i along a, −6.7 + 23i along b and 4.4 + 15i along c."]}, "run_times": {"this_property": ["r²SCAN single point with independent-particle optics (8 atoms, 400 k-points, 87 empty bands): 15 min on 4 vCPUs (AMD EPYC)."]}}